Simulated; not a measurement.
{"formula": "MnIn2F4", "space_group": "I4/mmm", "property": "magnetic ground state among collinear orders", "method": {"name": "r²SCAN+U (U = 1.7 eV on Mn)", "program": "dft", "known_error": "On oxides and halides with a U in our tests, it told rightly whether a magnet has a net moment or is an antiferromagnet in 158 of 184, missed measured ordered moments by 0.3 μB on average, and gave an order to 10 of 11 that really have none. Its competing phases and elements may have used any of our builds. Put on one zero, their energies agreed within 0.13 meV per atom in nine of ten, but about one magnetic run in fifty ended in another state."}, "notes": ["The moments are spins alone, and a site's is that within a sphere whose radius is about 0.4 of its atom's shortest bond.", "In our tests on five chlorides and bromides, the gap in r²SCAN with a U was up to 1.5 eV too narrow. We have tested no fluoride, whose gap may be several eV too narrow."], "caution": "Some of these results are doubtful; see the notes after them.", "structure": {"cell": {"a": 4.216, "c": 13.599}, "sites": [["Mn", "2a", 0, 0, 0], ["In", "4e", 0, 0, 0.3468], ["F", "4c", 0, 0.5, 0], ["F", "4e", 0, 0, 0.1556]], "relaxed_in": "r²SCAN+U (U = 1.7 eV on Mn)", "starting_structure": "a calculated one from the Alexandria database"}, "values": {"magnetic_order": "antiferromagnetic", "kind_of_order_is_decided_in_this_method": true, "net_moment_μB_per_formula_unit": 0.0, "site_moments_μB": {"Mn": [4.24, -4.24]}, "list_of_orders": [{"order": "the ground state's order (spins opposed in all of the Mn–Mn pairs at 4.22 Å and half at 7.43 Å)", "energy_meV_per_magnetic_atom": -18.4}, {"order": "spins opposed in half of the Mn–Mn pairs at 4.22 Å and half at 7.43 Å", "energy_meV_per_magnetic_atom": -9.8}, {"order": "parallel spins", "energy_meV_per_magnetic_atom": 0}, {"order": "spins opposed in none of the Mn–Mn pairs at 4.22 Å and all at 7.43 Å", "energy_meV_per_magnetic_atom": 0.3}]}, "ground_state": {"method": "r²SCAN+U", "program": "dft", "energy_above_hull_meV_per_atom": 126}, "notes_on_the_results": {"notes": ["By their coarse meshes of k-points, the list's energies can be several meV off.", "Spins are opposed in all of the Mn–Mn pairs at 4.22 Å and in none at 5.96 Å. The spins form alternating (110) layers, 3.0 Å apart. The pairs that F bridges at over 140° are Mn–F–Mn at 4.22 Å (180°), all opposed.", "This is the lowest state found from four collinear starts. The list's distances and energies, per Mn, are from rougher runs with fewer k-points, on the structure relaxed from parallel spins. With the two compared states relaxed and with the full k-points, this state lies 18.5 meV per Mn below parallel spins."]}}